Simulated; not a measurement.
{"formula": "Tl2CrU2S6", "space_group": "C2/m", "property": "magnetic ground state among collinear orders", "method": {"name": "r²SCAN+rVV10", "program": "dft", "known_error": "On compounds of Ce, Yb and the actinides in our tests, it told rightly whether a magnet has a net moment or is an antiferromagnet in 29 of 41, and gave moments to 30 of 43 that have no magnetic order. Its competing phases and elements may have used any of our builds. Put on one zero, their energies agreed within 0.13 meV per atom in nine of ten, but about one magnetic run in fifty ended in another state."}, "notes": ["The moments are spins alone, and a site's is that within a sphere whose radius is about 0.4 of its atom's shortest bond.", "A label such as S1 counts that element's sites, in the structure's order.", "The values with spin–orbit coupling rest on a further run, with no atom moved and the spins started along c. All the others leave it out. A small change in an actinide's spin doesn't show that the coupling matters little.", "The polarisation is averaged over about 0.1 eV.", "A partly filled 5f shell has several states in r²SCAN, and a calculation can end in one that is up to 0.1 eV per atom above the lowest, with another gap and another ranking of the magnetic orders.", "The moments on uranium are the spins alone, without the orbital moment, which opposes the spin and is usually as large or larger. The real moments on uranium, and their order, may be quite different, or they may vanish.", "Without a U, r²SCAN+rVV10 can turn an insulating sulfide or selenide with moments into a metal, as r²SCAN did GaV₄S₈ in our tests, though most such metals had no gap in HSE06 either.", "r²SCAN+rVV10 can give a metal moments that are too large, or that the real one lacks, and can choose the wrong order."], "caution": "Some of these results are doubtful; see the notes after them.", "values": {"magnetic_order": "ferromagnetic", "kind_of_order_is_decided_in_this_method": false, "net_moment_μB_per_formula_unit": 8.0, "magnetisation_T": 0.32, "site_moments_μB": {"Cr": 2.94, "U": 2.17, "S1": -0.06, "S2": -0.07}, "spin_polarisation_at_fermi_level_percent": 100, "whole_band_gap_of_the_insulating_spin_eV": 2.25, "with_spin_orbit": {"sizes_of_spin_moments_μB": {"Cr": 3.02, "U": 1.99}, "net_spin_moment_μB_per_formula_unit": 7.74}, "without_it_on_the_same_k_points": {"sizes_of_spin_moments_μB": {"Cr": 2.94, "U": 2.17}, "net_spin_moment_μB_per_formula_unit": 8.0}, "list_of_orders": [{"order": "parallel spins", "energy_meV_per_magnetic_atom": 0}, {"order": "spins opposed in none of the U–U pairs at 3.83 Å, none of the Cr–U pairs at 3.83 Å, none at 3.90 Å and all at 7.77 Å", "energy_meV_per_magnetic_atom": 2.2}, {"order": "spins opposed in half of the U–U pairs at 3.83 Å, half of the Cr–U pairs at 3.83 Å, 1/4 at 3.90 Å and 3/4 at 7.77 Å", "energy_meV_per_magnetic_atom": 23}, {"order": "spins opposed in all of the U–U pairs at 3.83 Å, none of the Cr–U pairs at 3.83 Å, half at 3.90 Å and half at 7.77 Å", "energy_meV_per_magnetic_atom": 35}, {"order": "Cr opposed to U (spins opposed in none of the U–U pairs at 3.83 Å, all of the Cr–U pairs at 3.83 Å, all at 3.90 Å and all at 7.77 Å)", "energy_meV_per_magnetic_atom": 38}]}, "structure": {"cell": {"a": 6.677, "b": 11.627, "c": 7.815, "beta": 107.29}, "sites": [["Tl", "4g", 0, 0.1727, 0], ["Cr", "2c", 0, 0, 0.5], ["U", "4h", 0, 0.3359, 0.5], ["S", "4i", 0.2351, 0, 0.307], ["S", "8j", 0.2191, 0.1541, 0.6917]], "relaxed_in": "r²SCAN+rVV10", "starting_structure": "a calculated one from the Alexandria database"}, "ground_state": {"method": "r²SCAN+rVV10", "program": "dft", "energy_above_hull_meV_per_atom": 99}, "notes_on_the_results": {"notes": ["By their coarse meshes of k-points, the list's energies can be several meV off.", "The magnetic order is undecided, since the lowest states are too close to rank with confidence. One of them has opposed spins and no net moment, and the values are for another.", "This is the lowest state found from 12 collinear starts. The list's distances and energies, per Cr or U atom, are from rougher runs with fewer k-points, on the structure to which parallel spins first relaxed. With the two compared states relaxed and with the full k-points, the best other state lies 2.0 meV per Cr or U atom higher. The list leaves out further states, from +24 up.", "It is a half-metal, with its gap in the minority spin. r²SCAN puts the filled 5f levels of uranium too high and the empty ones too low, which can close a gap, and then makes its magnetic order and spin polarisation unreliable.", "Spin–orbit coupling takes the ground state's density of states at the Fermi level from 0.26 to 0.48 per eV per atom."]}}